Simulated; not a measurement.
{"formula": "SiC", "space_group": "P3m1", "property": "dielectric response", "method": {"name": "r²SCAN perturbation theory, at 0 K", "program": "dft", "known_error": "In our tests against measurements, in r²SCAN, electronic permittivities of main-group and closed-shell compounds were typically 4% too high (65 crystals), and static ones under 20 were 4% off (85, mostly measured at room temperature)."}, "notes": ["The indices and the reflectance, at normal incidence, hold well below the gap and above the vibrations, and the polarisability is by Clausius and Mossotti's relation. A single permittivity is a mean over directions, and the single index and the reflectance follow from the mean electronic permittivity. The principal indices are listed lowest first, and the birefringence is their spread.", "Tensors have x along a and y in the plane of a and b, and a Born tensor is that of the atom at its site's listed position, with a row for each direction of the field. An element's sites are numbered in the structure's order.", "The listed frequencies are harmonic, at Γ and transverse, with each degenerate set given once. Stability away from Γ wasn't calculated.", "The static permittivity is for a cell that keeps its shape, so it leaves out any part from a piezoelectric strain.", "The remaining notes are on the crystal's structure and ground state.", "The gap in r²SCAN is typically 20 to 30% too narrow, by our tests."], "caution": "Some of these results are doubtful; see the notes after them.", "structure": {"cell": {"a": 3.078, "c": 45.335}, "sites": [["Si", "1a", 0, 0, 0], ["Si", "1a", 0, 0, 0.1111], ["Si", "1a", 0, 0, 0.2223], ["Si", "1a", 0, 0, 0.3334], ["Si", "1a", 0, 0, 0.4445], ["Si", "1a", 0, 0, 0.5556], ["Si", "1a", 0, 0, 0.6668], ["Si", "1a", 0, 0, 0.7779], ["Si", "1b", "1/3", "2/3", 0.0556], ["Si", "1b", "1/3", "2/3", 0.2778], ["Si", "1b", "1/3", "2/3", 0.5001], ["Si", "1b", "1/3", "2/3", 0.7224], ["Si", "1b", "1/3", "2/3", 0.889], ["Si", "1c", "2/3", "1/3", 0.1667], ["Si", "1c", "2/3", "1/3", 0.389], ["Si", "1c", "2/3", "1/3", 0.6112], ["Si", "1c", "2/3", "1/3", 0.8334], ["Si", "1c", "2/3", "1/3", 0.9445], ["C", "1a", 0, 0, 0.0417], ["C", "1a", 0, 0, 0.1528], ["C", "1a", 0, 0, 0.2639], ["C", "1a", 0, 0, 0.375], ["C", "1a", 0, 0, 0.4862], ["C", "1a", 0, 0, 0.5973], ["C", "1a", 0, 0, 0.7084], ["C", "1a", 0, 0, 0.8196], ["C", "1b", "1/3", "2/3", 0.0974], ["C", "1b", "1/3", "2/3", 0.3196], ["C", "1b", "1/3", "2/3", 0.5419], ["C", "1b", "1/3", "2/3", 0.7641], ["C", "1b", "1/3", "2/3", 0.9308], ["C", "1c", "2/3", "1/3", 0.2085], ["C", "1c", "2/3", "1/3", 0.4308], ["C", "1c", "2/3", "1/3", 0.653], ["C", "1c", "2/3", "1/3", 0.8751], ["C", "1c", "2/3", "1/3", 0.9862]], "relaxed_in": "r²SCAN", "starting_structure": "a calculated one from the Materials Project"}, "values": {"static_permittivity": 9.95, "electronic_permittivity": 6.62, "ionic_permittivity": 3.33, "refractive_index": 2.57, "principal_refractive_indices": [2.557, 2.557, 2.603], "birefringence": 0.046, "reflectance_below_the_gap": 0.194, "electronic_polarisability_Å3_per_formula_unit": 3.22, "static_permittivity_tensor": [[9.77, 0, 0], [0, 9.77, 0], [0, 0, 10.3]], "electronic_permittivity_tensor": [[6.54, 0, 0], [0, 6.54, 0], [0, 0, 6.78]], "born_charges_e": [{"site": "Si1", "mean": 2.75, "tensor": [[2.72, 0, 0], [0, 2.72, 0], [0, 0, 2.81]]}, {"site": "Si2", "mean": 2.77, "tensor": [[2.7, 0, 0], [0, 2.7, 0], [0, 0, 2.91]]}, {"site": "Si3", "mean": 2.78, "tensor": [[2.7, 0, 0], [0, 2.7, 0], [0, 0, 2.92]]}, {"site": "Si4", "mean": 2.78, "tensor": [[2.7, 0, 0], [0, 2.7, 0], [0, 0, 2.92]]}, {"site": "Si5", "mean": 2.78, "tensor": [[2.7, 0, 0], [0, 2.7, 0], [0, 0, 2.92]]}, {"site": "Si6", "mean": 2.78, "tensor": [[2.7, 0, 0], [0, 2.7, 0], [0, 0, 2.92]]}, {"site": "Si7", "mean": 2.78, "tensor": [[2.7, 0, 0], [0, 2.7, 0], [0, 0, 2.92]]}, {"site": "Si8", "mean": 2.77, "tensor": [[2.7, 0, 0], [0, 2.7, 0], [0, 0, 2.92]]}, {"site": "Si9", "mean": 2.68, "tensor": [[2.69, 0, 0], [0, 2.69, 0], [0, 0, 2.64]]}, {"site": "Si10", "mean": 2.68, "tensor": [[2.7, 0, 0], [0, 2.7, 0], [0, 0, 2.65]]}, {"site": "Si11", "mean": 2.68, "tensor": [[2.7, 0, 0], [0, 2.7, 0], [0, 0, 2.65]]}, {"site": "Si12", "mean": 2.68, "tensor": [[2.7, 0, 0], [0, 2.7, 0], [0, 0, 2.64]]}, {"site": "Si13", "mean": 2.67, "tensor": [[2.69, 0, 0], [0, 2.69, 0], [0, 0, 2.63]]}, {"site": "Si14", "mean": 2.68, "tensor": [[2.7, 0, 0], [0, 2.7, 0], [0, 0, 2.65]]}, {"site": "Si15", "mean": 2.68, "tensor": [[2.7, 0, 0], [0, 2.7, 0], [0, 0, 2.65]]}, {"site": "Si16", "mean": 2.68, "tensor": [[2.7, 0, 0], [0, 2.7, 0], [0, 0, 2.65]]}, {"site": "Si17", "mean": 2.75, "tensor": [[2.72, 0, 0], [0, 2.72, 0], [0, 0, 2.81]]}, {"site": "Si18", "mean": 2.77, "tensor": [[2.7, 0, 0], [0, 2.7, 0], [0, 0, 2.9]]}, {"site": "C1", "mean": -2.74, "tensor": [[-2.69, 0, 0], [0, -2.69, 0], [0, 0, -2.83]]}, {"site": "C2", "mean": -2.72, "tensor": [[-2.68, 0, 0], [0, -2.68, 0], [0, 0, -2.81]]}, {"site": "C3", "mean": -2.73, "tensor": [[-2.68, 0, 0], [0, -2.68, 0], [0, 0, -2.82]]}, {"site": "C4", "mean": -2.73, "tensor": [[-2.68, 0, 0], [0, -2.68, 0], [0, 0, -2.82]]}, {"site": "C5", "mean": -2.73, "tensor": [[-2.68, 0, 0], [0, -2.68, 0], [0, 0, -2.82]]}, {"site": "C6", "mean": -2.73, "tensor": [[-2.68, 0, 0], [0, -2.68, 0], [0, 0, -2.82]]}, {"site": "C7", "mean": -2.73, "tensor": [[-2.68, 0, 0], [0, -2.68, 0], [0, 0, -2.81]]}, {"site": "C8", "mean": -2.73, "tensor": [[-2.71, 0, 0], [0, -2.71, 0], [0, 0, -2.79]]}, {"site": "C9", "mean": -2.73, "tensor": [[-2.72, 0, 0], [0, -2.72, 0], [0, 0, -2.74]]}, {"site": "C10", "mean": -2.73, "tensor": [[-2.72, 0, 0], [0, -2.72, 0], [0, 0, -2.75]]}, {"site": "C11", "mean": -2.73, "tensor": [[-2.72, 0, 0], [0, -2.72, 0], [0, 0, -2.75]]}, {"site": "C12", "mean": -2.73, "tensor": [[-2.72, 0, 0], [0, -2.72, 0], [0, 0, -2.74]]}, {"site": "C13", "mean": -2.73, "tensor": [[-2.72, 0, 0], [0, -2.72, 0], [0, 0, -2.73]]}, {"site": "C14", "mean": -2.73, "tensor": [[-2.72, 0, 0], [0, -2.72, 0], [0, 0, -2.75]]}, {"site": "C15", "mean": -2.73, "tensor": [[-2.72, 0, 0], [0, -2.72, 0], [0, 0, -2.75]]}, {"site": "C16", "mean": -2.73, "tensor": [[-2.72, 0, 0], [0, -2.72, 0], [0, 0, -2.75]]}, {"site": "C17", "mean": -2.74, "tensor": [[-2.69, 0, 0], [0, -2.69, 0], [0, 0, -2.83]]}, {"site": "C18", "mean": -2.73, "tensor": [[-2.71, 0, 0], [0, -2.71, 0], [0, 0, -2.78]]}], "infrared_active_frequencies_cm-1": [53, 53, 98, 98, 104, 104, 148, 149, 186, 188, 193, 194, 217, 220, 241, 243, 258, 259, 268, 268, 271, 284, 285, 368, 370, 444, 447, 510, 513, 564, 565, 601, 601, 614, 769, 770, 770, 772, 772, 774, 776, 778, 783, 787, 787, 788, 792, 793, 796, 797, 799, 800, 801, 845, 852, 852, 870, 870, 892, 893, 913, 916, 934, 936, 950, 952, 962, 963, 969, 969], "permittivity_that_each_adds": [0.0, 0.0, 0.0, 0.0, 0.0, 0.0, 0.0, 0.0, 0.0, 0.0, 0.0, 0.0, 0.0, 0.0, 0.0, 0.0, 0.0, 0.0, 0.0, 0.0, 0.0, 0.0, 0.0, 0.0, 0.0, 0.0, 0.0, 0.0, 0.0, 0.0, 0.0, 0.0, 0.0, 0.0, 0.0, 0.0, 0.0, 0.0, 0.0, 0.0, 0.0, 0.0, 0.0, 1.18, 0.0, 0.0, 0.0, 0.0, 0.0, 0.0, 0.0, 0.24, 1.9, 0.0, 0.0, 0.0, 0.0, 0.0, 0.0, 0.0, 0.0, 0.0, 0.0, 0.0, 0.0, 0.0, 0.0, 0.0, 0.0, 0.0], "other_optical_frequencies_cm-1": [], "highest_polar_longitudinal_frequency_cm-1": 978}, "measured": ["Measured on SiC (phase not stated): electronic permittivity 6.7 (table mostly at 300 K).", "Measured on SiC (phase not stated): electronic permittivity 6.6.", "Measured on SiC (F-43m): electronic permittivity 6.52.", "Measured on SiC (3-layer polytype, F-43m): highest zone-centre phonon 795 cm⁻¹ (Raman).", "Measured on SiC (3C (zinc blende), F-43m): highest zone-centre phonon 797.5 cm⁻¹ (292 K, FTIR reflectance).", "Measured on SiC (phase not stated): refractive index 2.67 (at 589 nm).", "Measured on SiC (4H, P63mc): refractive index 2.712.", "Measured on SiC (wurtzite, P63mc): refractive index 2.648 (at 589.5 nm).", "Measured on SiC (hexagonal (synthetic moissanite), P63mc): size of the birefringence 0.043 (single crystal, at 589 nm).", "Measured on SiC (6-layer polytype, P63mc): size of the birefringence 0.043 (at 589 nm, Thibault's sodium-light value).", "Measured on SiC (α, P63mc): static permittivity 9.7 (298 K, DC).", "Measured on SiC (cubic): static permittivity 9.72 (298 K, from infrared).", "Measured on SiC (6H, P63mc): static permittivity 9.7 (298 K).", "Measured on SiC (3C, F-43m): zone-centre LO phonon 972 cm⁻¹ (bulk value).", "Measured on SiC (cubic, F-43m): zone-centre LO phonon 972 cm⁻¹."], "ground_state": {"method": "r²SCAN", "program": "dft", "energy_above_hull_meV_per_atom": 0, "magnetic_order": "none"}, "notes_on_the_results": {"notes": ["The k-mesh may be coarse for the vibrations. It wasn't refined further, since a small error in their forces would change the static permittivity by under 4%.", "Of the 3.33 that the ions add to the mean permittivity, 1.90 comes from the vibration at 801 cm⁻¹ (kinetic energy 70% C and 30% Si) and 1.18 from that at 787 cm⁻¹ (70% C and 30% Si). The polar vibrations' mean frequency, weighted by what each adds and taken over inverse squares, is 796 cm⁻¹.", "The lowest optical vibration's kinetic energy is 70% Si and 30% C, and the highest one's 70% C and 30% Si."]}, "run_times": {"this_property": ["r²SCAN DFPT Γ-point phonons, permittivity and Born charges with their ground state (36 atoms, 64 k-points, further k-points of its own for the field's response): 85 s on 16 vCPUs (AMD EPYC)."]}}